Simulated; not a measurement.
{"formula": "Hf4AuZn", "space_group": "P4/mmm", "property": "Mössbauer parameters", "of": {"nucleus": "197Au"}, "method": {"name": "r²SCAN", "program": "dft", "known_error": "Those of linear gold(I) were 11 to 38% too small, and those of square-planar gold(III) up to 1.9 mm/s off, most of all where the measured one is near zero."}, "notes": ["Spin–orbit coupling is left out, which can move the gradients at and beside Hf and Au. In our tests it moved some heavy elements' by next to nothing, and Bi's in Bi₂Se₃ by over half.", "The line was fitted to shifts from −1.47 to +2.45 mm/s, so one outside that range may be further off."], "structure": {"cell": {"a": 3.235, "c": 11.401}, "sites": [["Hf", "2g", 0, 0, 0.3453], ["Hf", "2h", 0.5, 0.5, 0.1655], ["Au", "1a", 0, 0, 0], ["Zn", "1d", 0.5, 0.5, 0.5]], "relaxed_in": "r²SCAN", "starting_structure": "a guess, made by putting other elements into a structure that a learned potential had relaxed, and scaling its cell"}, "values": {"sites": {"Au": {"isomer_shift_mm_per_s": null, "quadrupole_splitting_mm_per_s": -2.42, "Vzz_1e21_V_per_m2": -22.8, "asymmetry": 0, "Vzz_axis": "along c"}}}, "ground_state": {"method": "r²SCAN", "program": "dft", "energy_above_hull_meV_per_atom": 0, "magnetic_order": "none"}, "notes_on_the_results": {"notes": ["The parameters are for atoms at rest. Velocities are for the γ ray of 77.3 keV. The splitting has the sign of eQVzz, for the ground level's tabulated quadrupole moment Q of +547 mb (Stone, IAEA, INDC(NDS)-0833, 2021).", "At Au the isomer shift comes out as +5.34 mm/s.", "By Löwdin's projections in the DFT code, Au's d orbitals hold 9.54 electrons, and dxy + dx²−y² − (dxz + dyz)/2 − dz² is +0.01, with z along the axis of Vzz. These counts move charge from anions to cations, so they compare only between sites with like neighbours, and to about 0.03 electron. A positive imbalance makes Vzz more positive, but uneven p orbitals, which aren't counted, often outweigh it.", "The isomer shift is against a source in Pt, from the density at the nucleus by a straight line that is fitted to the measured shifts of 12 sites. It misses those by nearly a fifth of their range, so the shift isn't given as a value."]}, "run_times": {"this_property": ["r²SCAN single point with electric field gradients (6 atoms, 3,240 k-points): 1.8 min on 4 vCPUs (Intel Xeon).", "r²SCAN single point with electric field gradients on a coarser k-mesh as a check (6 atoms, 1,536 k-points): 28 s on 4 vCPUs (Intel Xeon).", "r²SCAN single point (6 atoms, 726 k-points): 27 s on 4 vCPUs (AMD EPYC).", "Together these used 11 vCPU-minutes."]}}